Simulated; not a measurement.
{"series": "recombinative desorption, as the crystal changes (reaction: I* + H* → HI(g); face: (001)-2×1; cover of the other sites: none; site: neighbouring atoms of two dimers in one row)", "what_changes": "the crystal", "about": "These values are gathered from the members' own records, and the series may have further members that aren't given here. A pair of members is compared in the methods that have both. The methods disagree on it if two put it in opposite orders, each by more than any stated margin, and it's otherwise too close to tell if one is within that margin. Signs are counted likewise. A percentage is null where the mean size is within the margin. Agreement between methods doesn't show that they're right.", "quantities": [{"quantity": "the largest rise on the whole way from the reactants to the products, any desorption included, in eV", "methods_and_checks": ["Plane-wave PAW DFT on slabs in the DFT code, with no zero-point terms. A learned potential proposed the structures, r²SCAN+rVV10 converged them, and any other method is a single point on those. This sort of step missed our check against measurements. Against 6 measured barriers to the desorption of H₂ from Si, Ge and diamond, and of HCl and HBr from Ge, with zero-point terms added and the lowest of our mechanisms for each, r²SCAN+rVV10 was off by 0.33 eV on average (15% of their mean size), and too high in 4. On the same structures the error was 0.34 eV (15%) in HSE06-D3(BJ), 0.43 eV (19%) in rev-vdW-DF2, 0.49 eV (21%) in RPBE. Of 8 differences over 0.3 eV between those cases, r²SCAN+rVV10 had the right sign in 8, and was off by 0.63 eV (39%) on average. Most of the references rest on desorption peaks with an assumed prefactor, and are uncertain by about 15%. The largest misses, on diamond, are each for one mechanism. RPBE has no dispersion term, so can put a state that dispersion binds, as it does a large adsorbed molecule, far too high. The methods' agreement is therefore also counted without it."], "members": [{"member": "Ge, at neighbouring atoms of two dimers in one row (Ge–I and Ge–H)", "note": "No saddle was found.", "r²SCAN+rVV10": 2.11, "HSE06-D3(BJ)": 2.15, "rev-vdW-DF2": 1.76, "RPBE": 1.35}, {"member": "Si, at neighbouring atoms of two dimers in one row (Si–I and Si–H)", "note": "No saddle was found. Its own record lists a doubt. In one of its states a bare dimer is flat, and the methods disagree on what that costs.", "r²SCAN+rVV10": 2.89, "HSE06-D3(BJ)": 2.88, "rev-vdW-DF2": 2.44, "RPBE": 2.06}], "agreement": {"margin": 0.03, "all methods but RPBE": {"on_each_member's_sign": {"agree": 2, "disagree": 0}, "on_each_pair's_order": {"agree": 1, "disagree": 0}}, "all methods": {"on_each_member's_sign": {"agree": 2, "disagree": 0}, "on_each_pair's_order": {"agree": 1, "disagree": 0}}, "HSE06-D3(BJ) against r²SCAN+rVV10": {"on_each_member's_sign": {"agree": 2, "disagree": 0}, "on_each_pair's_order": {"agree": 1, "disagree": 0}, "mean_difference": 0.015, "mean_absolute_difference_as_percent_of_the_mean_size": 1.0, "mean_absolute_difference_in_changes_between_members_as_percent_of_their_mean_size": 6.4}, "rev-vdW-DF2 against r²SCAN+rVV10": {"on_each_member's_sign": {"agree": 2, "disagree": 0}, "on_each_pair's_order": {"agree": 1, "disagree": 0}, "mean_difference": -0.4, "mean_absolute_difference_as_percent_of_the_mean_size": 16.0, "mean_absolute_difference_in_changes_between_members_as_percent_of_their_mean_size": 12.8}, "RPBE against r²SCAN+rVV10": {"on_each_member's_sign": {"agree": 2, "disagree": 0}, "on_each_pair's_order": {"agree": 1, "disagree": 0}, "mean_difference": -0.795, "mean_absolute_difference_as_percent_of_the_mean_size": 31.8, "mean_absolute_difference_in_changes_between_members_as_percent_of_their_mean_size": 9.0}}}, {"quantity": "the reaction energy, in eV", "methods_and_checks": ["Plane-wave PAW DFT on slabs in the DFT code, with no zero-point terms. A learned potential proposed the structures, r²SCAN+rVV10 converged them, and any other method is a single point on those. This sort of step missed our check against measurements. Against 6 measured barriers to the desorption of H₂ from Si, Ge and diamond, and of HCl and HBr from Ge, with zero-point terms added and the lowest of our mechanisms for each, r²SCAN+rVV10 was off by 0.33 eV on average (15% of their mean size), and too high in 4. On the same structures the error was 0.34 eV (15%) in HSE06-D3(BJ), 0.43 eV (19%) in rev-vdW-DF2, 0.49 eV (21%) in RPBE. Of 8 differences over 0.3 eV between those cases, r²SCAN+rVV10 had the right sign in 8, and was off by 0.63 eV (39%) on average. Most of the references rest on desorption peaks with an assumed prefactor, and are uncertain by about 15%. The largest misses, on diamond, are each for one mechanism. RPBE has no dispersion term, so can put a state that dispersion binds, as it does a large adsorbed molecule, far too high. The methods' agreement is therefore also counted without it."], "members": [{"member": "Ge, at neighbouring atoms of two dimers in one row (Ge–I and Ge–H)", "r²SCAN+rVV10": 2.11, "HSE06-D3(BJ)": 2.15, "rev-vdW-DF2": 1.76, "RPBE": 1.35}, {"member": "Si, at neighbouring atoms of two dimers in one row (Si–I and Si–H)", "note": "Its own record lists a doubt. In one of its states a bare dimer is flat, and the methods disagree on what that costs.", "r²SCAN+rVV10": 2.89, "HSE06-D3(BJ)": 2.88, "rev-vdW-DF2": 2.44, "RPBE": 2.06}], "agreement": {"margin": 0.03, "all methods but RPBE": {"on_each_member's_sign": {"agree": 2, "disagree": 0}, "on_each_pair's_order": {"agree": 1, "disagree": 0}}, "all methods": {"on_each_member's_sign": {"agree": 2, "disagree": 0}, "on_each_pair's_order": {"agree": 1, "disagree": 0}}, "HSE06-D3(BJ) against r²SCAN+rVV10": {"on_each_member's_sign": {"agree": 2, "disagree": 0}, "on_each_pair's_order": {"agree": 1, "disagree": 0}, "mean_difference": 0.015, "mean_absolute_difference_as_percent_of_the_mean_size": 1.0, "mean_absolute_difference_in_changes_between_members_as_percent_of_their_mean_size": 6.4}, "rev-vdW-DF2 against r²SCAN+rVV10": {"on_each_member's_sign": {"agree": 2, "disagree": 0}, "on_each_pair's_order": {"agree": 1, "disagree": 0}, "mean_difference": -0.4, "mean_absolute_difference_as_percent_of_the_mean_size": 16.0, "mean_absolute_difference_in_changes_between_members_as_percent_of_their_mean_size": 12.8}, "RPBE against r²SCAN+rVV10": {"on_each_member's_sign": {"agree": 2, "disagree": 0}, "on_each_pair's_order": {"agree": 1, "disagree": 0}, "mean_difference": -0.795, "mean_absolute_difference_as_percent_of_the_mean_size": 31.8, "mean_absolute_difference_in_changes_between_members_as_percent_of_their_mean_size": 9.0}}}]}